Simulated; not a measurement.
{"formula": "Sc6NbAl3", "space_group": "P2_1/m", "property": "electric field gradients and quadrupole couplings", "method": {"name": "r²SCAN", "program": "dft", "known_error": "In our tests on 74 crystals, none a known magnet or with a U, 83 quadrupole couplings lay typically 10% from the measured ones, but small ones can be far off, and in four salts with nearly degenerate d orbitals Fe's Mössbauer splittings were mostly 1.6 to 3 times too large."}, "notes": ["The gradients are for atoms at rest. Vzz is the tensor's principal value of largest size. A coupling is the size of eQVzz/h, for the isotope's tabulated quadrupole moment Q (Stone, IAEA, INDC(NDS)-0833, 2021). A site's number counts its element's sites in the structure's order."], "caution": "Some of these results are doubtful; see the notes after them.", "values": {"sites": {"Sc1": {"Vzz_1e21_V_per_m2": -1.25, "asymmetry": 0.59, "isotope": "45Sc", "quadrupole_coupling_size_MHz": 6.64, "highest_NQR_line_MHz": 1.37}, "Sc2": {"Vzz_1e21_V_per_m2": -2.04, "asymmetry": 0.21, "isotope": "45Sc", "quadrupole_coupling_size_MHz": 10.9, "highest_NQR_line_MHz": 2.32}, "Sc3": {"Vzz_1e21_V_per_m2": -1.71, "asymmetry": 0.16, "isotope": "45Sc", "quadrupole_coupling_size_MHz": 9.11, "highest_NQR_line_MHz": 1.95}, "Sc4": {"Vzz_1e21_V_per_m2": -1.94, "asymmetry": 0.11, "isotope": "45Sc", "quadrupole_coupling_size_MHz": 10.3, "highest_NQR_line_MHz": 2.21}, "Sc5": {"Vzz_1e21_V_per_m2": -1.4, "asymmetry": 0.37, "isotope": "45Sc", "quadrupole_coupling_size_MHz": 7.44, "highest_NQR_line_MHz": 1.57}, "Sc6": {"Vzz_1e21_V_per_m2": -2.37, "asymmetry": 0.88, "isotope": "45Sc", "quadrupole_coupling_size_MHz": 12.6, "highest_NQR_line_MHz": 2.47}, "Nb": {"Vzz_1e21_V_per_m2": 3.07, "asymmetry": 0.1, "isotope": "93Nb", "quadrupole_coupling_size_MHz": 23.7, "highest_NQR_line_MHz": 3.95}, "Al1": {"Vzz_1e21_V_per_m2": 0.85, "asymmetry": 0.85, "isotope": "27Al", "quadrupole_coupling_size_MHz": 3.02, "highest_NQR_line_MHz": 0.82}, "Al2": {"Vzz_1e21_V_per_m2": -1.44, "asymmetry": 0.86, "Vzz_axis": "along b", "isotope": "27Al", "quadrupole_coupling_size_MHz": 5.12, "highest_NQR_line_MHz": 1.39}, "Al3": {"Vzz_1e21_V_per_m2": -0.75, "asymmetry": 0.34, "Vzz_axis": "at 57° to its shortest bond (to Sc)", "isotope": "27Al", "quadrupole_coupling_size_MHz": 2.66, "highest_NQR_line_MHz": 0.782}}}, "structure": {"cell": {"a": 8.449, "b": 4.847, "c": 10.817, "beta": 110.9}, "sites": [["Sc", "2e", 0.0391, 0.25, 0.4199], ["Sc", "2e", 0.2447, 0.25, 0.0178], ["Sc", "2e", 0.3593, 0.25, 0.3404], ["Sc", "2e", 0.4043, 0.25, 0.63], ["Sc", "2e", 0.6563, 0.25, 0.2121], ["Sc", "2e", 0.8402, 0.25, 0.8293], ["Nb", "2e", 0.5309, 0.25, 0.9294], ["Al", "2e", 0.1264, 0.25, 0.7274], ["Al", "2e", 0.7305, 0.25, 0.5287], ["Al", "2e", 0.9508, 0.25, 0.1235]], "relaxed_in": "r²SCAN", "starting_structure": "a calculated one from the Alexandria database"}, "ground_state": {"method": "r²SCAN", "program": "dft", "energy_above_hull_meV_per_atom": 87, "magnetic_order": "ferrimagnetic", "kind_of_order_is_decided_in_this_method": false}, "notes_on_the_results": {"notes": ["By Löwdin's projections, Al1's p orbital along the axis of Vzz holds 0.83 electrons, and the two across it 0.88 each on average; Al2's p orbital along the axis of Vzz holds 1.01 electrons, and the two across it 0.92 each on average; Al3's p orbital along the axis of Vzz holds 0.96 electrons, and the two across it 0.84 each on average. These counts move charge from anions to cations, so they compare only between sites with like neighbours, and to about 0.03 electron. In our tests an imbalance of under 0.2 electron followed the gradient poorly.", "At Sc1, Sc2, Sc3, Sc4, Sc5, Sc6 and Nb, a coarser mesh of k-points may change the gradient by up to a quarter, or by 0.04 × 10²¹ V/m² where it is small.", "The gradients are those of the magnetic state, whose order, uneven filling of the orbitals or slight distortion can give a site a gradient or an asymmetry that the structure's symmetry forbids. Where it makes a site's atoms differ, the largest is given. Vzz runs from +2.87 to +3.07 at Nb. An NQR line leaves out the hyperfine field of that order, which would split it.", "Where the asymmetry is near 1, Vzz's sign and axis say little.", "The remaining notes are on the crystal's structure and ground state.", "The magnetic order is undecided, since the lowest states are too close to rank with confidence. DFT often gives a metal weak moments that the real one lacks, so this one's may not be real."]}, "run_times": {"this_property": ["r²SCAN single point with electric field gradients, 2 runs (20 atoms, spin-polarised): 2.2 min (200 k-points) and 4.2 min (432 k-points) on 16 vCPUs (AMD EPYC).", "r²SCAN single point (20 atoms, 240 k-points, spin-polarised): 2.8 min on 16 vCPUs (AMD EPYC).", "Together these used 2.4 vCPU-hours."]}}